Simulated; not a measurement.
{"formula": "InSiTe", "space_group": "R-3m", "property": "point defect", "of": {"defect": "Te vacancy"}, "method": {"name": "DD-RSH-CAM supercell at one k-point, with the atoms held where r²SCAN+rVV10 left them after a search in PBEsol, and corrected for its size", "program": "VASP 6.6.1, with our DFT code for the band gap and the permittivities, and pydefect 0.10.1 for the correction", "known_error": "Seven anion vacancies' levels were 0.2 eV from measured ones on average."}, "notes": ["Charges from +2 to −2 were calculated, in a supercell of 48 atoms whose images lie 10.9 Å apart. There, at one mean-value k-point, away from Γ, VASP relaxed 15 defect structures with PBEsol, and then, with r²SCAN+rVV10, the best at each charge that the defect held. A relaxation stops, often at its first step in the second functional, once it is predicted to gain under 4 meV more in the first or 8 meV in the second, and that gain is counted. One that runs out of steps may have up to 50 meV left. The size correction (after Kumagai and Oba) uses a static permittivity of 9.0 to 12.2 by axis.", "The remaining notes are on the crystal's structure and ground state.", "Without spin–orbit coupling, a narrow gap in r²SCAN+rVV10 of a compound of Sb, Te, Hg or Tl can be too wide as well as too narrow.", "With spin–orbit coupling a gap in r²SCAN+rVV10 is usually too narrow, so it needn't be nearer the real one than the gap without."], "caution": "The crystal's structure or ground state is in some doubt; see the notes after the results.", "structure": {"cell": {"a": 4.104, "c": 36.788}, "sites": [["In", "6c", 0, 0, 0.2463], ["Si", "6c", 0, 0, 0.1761], ["Te", "6c", 0, 0, 0.3799]], "relaxed_in": "r²SCAN+rVV10", "starting_structure": "a guess, made by putting other elements into a structure that a learned potential had relaxed, and scaling its cell"}, "values": {"host_band_gap_eV": 0.92, "stable_charges": [0], "transition_levels": []}, "ground_state": {"method": "r²SCAN+rVV10", "program": "our DFT code", "energy_above_hull_meV_per_atom": 100, "magnetic_order": "none"}, "notes_on_the_results": {"notes": ["VASP then ran DD-RSH-CAM on three of the defect's structures and on the perfect cell, with the atoms held. Those are the states that were stable in r²SCAN or might become so, and the hybrid hasn't tested any other charge. The valence-band top is the perfect cell's highest level, moved by r²SCAN's step from its k-point to the true top, and the gap of 0.9 eV is DD-RSH-CAM's by our DFT code. These values leave out spin–orbit coupling, which narrows the ground state's gap by 0.11 eV. DD-RSH-CAM's share of exact exchange falls from 100% at short range to 10% at long range, which is the inverse of the crystal's electronic permittivity, and is half way between at 0.4 Å.", "The defect is neutral at every Fermi level, with no level found in the gap. No positive state was found to be stable in the gap. No negative state was found to be stable in the gap (though the crossing (0/−1) lies only 0.03 eV inside the conduction band).", "Counting from the valence-band top, the study from r²SCAN+rVV10's energies, in HSE06's gap of 0.9 eV, has (0/−1) at 0.81 eV. That puts (0/−1) 0.09 eV below HSE06's conduction-band bottom.", "At a charge of 0, its 3 nearest In (at first 2.80 Å away) move about 0.4 Å inwards.", "The remaining notes are on the crystal's structure and ground state.", "The crystal's relaxation moved far from the starting structure."]}, "run_times": {"this_property": ["Our DFT code, r²SCAN DFPT permittivity and Born charges with their ground state (6 atoms, 256 k-points, further k-points of its own for the field's response): 61 s on 16 vCPUs (AMD EPYC).", "Our DFT code, RPA@r²SCAN dielectric matrix at one q-point with its ground state (6 atoms, 4 k-points, 746 empty bands, 150 eV screening cutoff): 8 s on 16 vCPUs (AMD EPYC).", "Our DFT code, DD-RSH-CAM single point (6 atoms, 100 k-points): 37 s on 16 vCPUs (AMD EPYC).", "Our DFT code, DD-RSH-CAM's screened stand-in single point with band energies (6 atoms, 100 k-points, bands at 1 k-point): 41 s on 16 vCPUs (AMD EPYC).", "Our DFT code, r²SCAN single point, 2 runs (6 atoms): 5 s (256 k-points) and 7 s (64 k-points) on 4 vCPUs (AMD EPYC).", "Our DFT code, r²SCAN single point with band energies, 2 runs (6 atoms, 128 k-points): 5 s (bands at 3 k-points) and 8 s (bands at 89 k-points) on 4 vCPUs (AMD EPYC).", "Our DFT code, HSE06 single point with band energies (6 atoms, 100 k-points, bands at 1 k-point): 41 s on 16 vCPUs (AMD EPYC).", "Our DFT code, r²SCAN single point with band energies (6 atoms, 98 k-points, bands at 4 k-points): 6 s on 4 vCPUs (AMD EPYC).", "Our DFT code, r²SCAN DFPT Γ-point phonons, permittivity and Born charges with their ground state (6 atoms, 256 k-points, further k-points of its own for the field's response): 70 s on 16 vCPUs (AMD EPYC).", "pydefect, finite-size charge corrections, 18 runs: 2 to 4 s each on 4 vCPUs, summing to 51 s.", "Its runs, timed or not, include those on the perfect crystal, and the semilocal search for the defect's structures."]}}